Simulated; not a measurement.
{"formula": "In4Sn", "space_group": "C2/m", "property": "band gap", "method": {"name": "HSE06, without phonons or spin–orbit coupling", "program": "dft", "known_error": "In our tests HSE06 closed several narrow gaps, of up to 0.3 eV, and an optical one of 0.75 eV. A zero can also be false where the real crystal has a lower symmetry."}, "notes": ["The remaining notes are on the crystal's structure and ground state.", "r²SCAN puts grey tin, the reference for Sn, about 0.1 eV per atom too far below white tin, the metal (against the real difference in Mehl et al., arXiv:2010.07168). So a metal's formation energy can be about 0.1 eV too high for each Sn atom, as our fit to measured intermetallics also finds, with a wide scatter. That changes its energy above the hull only where elemental Sn is a competing phase."], "caution": "The crystal's structure or ground state is in some doubt; see the notes after the results.", "values": {"band_gap_eV": 0.0, "band_gap_with_spin_orbit_eV": null}, "structure": {"cell": {"a": 10.136, "b": 4.49, "c": 7.337, "beta": 126.99}, "sites": [["In", "4i", 0.1971, 0, 0.5948], ["In", "4i", 0.3994, 0, 0.1989], ["Sn", "2a", 0, 0, 0]], "relaxed_in": "r²SCAN", "starting_structure": "a calculated one from the Alexandria database"}, "ground_state": {"method": "r²SCAN", "program": "dft", "energy_above_hull_meV_per_atom": 60, "band_gap_eV": 0.0, "band_gap_with_spin_orbit_eV": 0.0, "magnetic_order": "none"}, "notes_on_the_results": {"notes": ["HSE06 with spin–orbit coupling wasn't run, since so plain a metal would have no gap with it either.", "The remaining notes are on the crystal's structure and ground state.", "The crystal's relaxation moved far from the starting structure.", "Started from a learned potential's guess instead, DFT relaxes the crystal into another form, with space group I4/m and 26.55 Å³ per atom, which is 5 meV per atom lower."]}, "run_times": {"this_property": ["HSE06 single point with band energies (5 atoms, 135 k-points, bands at 8 k-points): 16 s on 16 vCPUs (AMD EPYC)."]}}